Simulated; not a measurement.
{"formula": "CuScZrS4", "space_group": "Imma", "property": "surface energy and work function", "of": {"face": "(0 0 1)", "terminations": ["half a plane of Cu, with Sc2S4 at 1.26 Å beneath it as cut", "half a plane of Cu, with Zr2S4 at 1.35 Å beneath it as cut"]}, "method": {"name": "r²SCAN on a slab", "program": "dft", "known_error": "In our r²SCAN tests, work functions were 0.2 eV too low on average and up to 0.7 (37 faces of 16 crystals), and five elements' mean surface energies within 21% of measurement; compounds' are untested."}, "notes": ["The surface stress is rough: in our test on one face of a metal, it went from 0.8 to 1.9 N/m with the mesh and the thickness.", "The cut leaves half of one plane on each side, and a face that ends in a whole plane can have very different values.", "The cut breaks 3.7 Cu–S (2.30 to 2.32 Å), 3.7 Sc–S (2.59 Å) and 3.7 Zr–S (2.56 Å) bonds per nm², for the two new faces together.", "The slab's two sides differ, so its energy and stress are their means, and any pair of numbers is in the order of the terminations.", "The slab is bare and stoichiometric. A learned potential (PET-OMat) chose its cut and starting positions, from which r²SCAN relaxed it, with its middle held. A reconstruction may have been missed, and no other thickness was tried.", "The remaining notes are on the crystal's structure and ground state.", "r²SCAN puts Cu's and Ag's filled d levels too high, so such a compound's gap is typically 0.6 to 1.1 eV too narrow, and can close."], "caution": "Some of these results are doubtful; see the notes after them.", "values": {"mean_surface_energy_J_per_m2": 0.68, "work_function_eV": [5.18, 4.4], "mean_tensile_surface_stress_averaged_over_directions_N_per_m": 0.0, "outer_atoms_move_out_from_slab_middle_A": [{"Cu": -1.43}, {"Cu": -1.57}]}, "structure": {"cell": {"a": 7.38, "b": 7.361, "c": 10.428}, "sites": [["Cu", "4e", 0, 0.25, 0.6207], ["Sc", "4a", 0, 0, 0], ["Zr", "4c", 0.25, 0.25, 0.25], ["S", "8h", 0, 0.0054, 0.2487], ["S", "8i", 0.2435, 0.25, 0.0048]], "relaxed_in": "r²SCAN", "starting_structure": "a calculated one from the Alexandria database", "slab": {"atoms": 56, "thickness_A": 10.4, "surface_cell": {"a": 7.38, "b": 14.72, "gamma": 90.0}}}, "ground_state": {"method": "r²SCAN", "program": "dft", "energy_above_hull_meV_per_atom": 0, "magnetic_order": "none"}, "notes_on_the_results": {"notes": ["Relaxing moves Cu atoms by up to 1.6 Å, so the values are of a face that has rearranged, and may no longer end as it was cut.", "The slab has a gap of 0.19 eV, at whose middle the Fermi level is taken.", "Another cut of this face gives 0.65 J/m², as the mean of its two sides."]}, "run_times": {"this_property": ["The learned potential PET-OMat, first guess at the structure, which DFT may not use (14 atoms): 10 s on 4 vCPUs (AMD EPYC).", "The learned potential PET-OMat, screening and relaxations of candidate slabs, 4 runs (at most 112 atoms): from 47 s (1 face) to 7.4 min (12 faces) on 16 vCPUs, summing to 12 min.", "r²SCAN relaxation in a fixed cell, 4 runs (cell with vacuum): from 35 s (28 atoms, 25 k-points, 5 steps) to 84 s (56 atoms, 15 k-points, 6 steps) on 16 vCPUs (AMD EPYC), summing to 4.2 min.", "r²SCAN single point, 8 runs: from 34 s (28 atoms, 64 k-points, cell with vacuum) to 2.0 min (28 atoms, 440 k-points) on 16 vCPUs (AMD EPYC), summing to 12 min.", "r²SCAN single point with band energies, 4 runs (cell with vacuum): from 44 s (28 atoms, 64 k-points, bands at 16 k-points) to 2.8 min (56 atoms, 32 k-points, bands at 14 k-points) on 16 vCPUs (AMD EPYC), summing to 8.6 min.", "Together these used 9.7 vCPU-hours.", "These runs were for 4 cuts of its faces together."]}}